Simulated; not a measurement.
{"formula": "CaTiTeO6", "space_group": "P312", "property": "point defect", "of": {"defect": "Ti vacancy"}, "method": {"name": "r²SCAN supercell at one k-point, searched from several starting structures in PBEsol, corrected for its size, and set against HSE06's band edges", "program": "VASP 6.6.1, with our DFT code for the band edges and the permittivity, and pydefect 0.10.1 for the correction"}, "notes": ["Charges from +4 to −4 were calculated, in a supercell of 72 atoms whose images lie 10.0 Å apart. There, at one mean-value k-point, away from Γ, VASP relaxed 70 defect structures with PBEsol, and then, with r²SCAN, the best at each charge that the defect held. A relaxation stops, often at its first step in the second functional, once it is predicted to gain under 4 meV more in the first or 8 meV in the second, and that gain is counted. One that runs out of steps may have up to 50 meV left. The size correction (after Kumagai and Oba) uses a static permittivity of 9.3 to 15.8 by axis.", "Only the nearest neighbours are listed, so longer bonds may be left out.", "The remaining notes are on the crystal's structure and ground state.", "In a wide-gap oxide of Ti, V, Nb, Ta, Mo or W, the gap in r²SCAN is typically 0 to 15% below the measured edge of absorption, by our tests."], "caution": "Some of these results are doubtful; see the notes after them.", "structure": {"cell": {"a": 5.16, "c": 5.007}, "sites": [["Ca", "1a", 0, 0, 0], ["Ti", "1d", "1/3", "2/3", 0.5], ["Te", "1f", "2/3", "1/3", 0.5], ["O", "6l", 0.3758, 0.0061, 0.7131]], "relaxed_in": "r²SCAN", "starting_structure": "a calculated one, made by putting other elements into a structure from the Materials Project or the Crystallography Open Database and relaxing it with the learned potential PET-OMat"}, "values": {"stable_charges": null, "transition_levels": null, "formation_energy_with_fermi_level_at_valence_band_top_eV": null, "formation_energy_with_fermi_level_in_mid_gap_eV": null}, "ground_state": {"method": "r²SCAN", "program": "our DFT code", "energy_above_hull_meV_per_atom": 0, "magnetic_order": "none"}, "notes_on_the_results": {"notes": ["The band edges are HSE06's, by our DFT code, 4.3 eV apart. Aligned by the mean electrostatic potential, HSE06's valence-band top lies 0.78 eV below r²SCAN's, and its conduction-band bottom 0.46 eV above r²SCAN's, whose gap is 3.06 eV with the supercell's settings. These values leave out spin–orbit coupling, which hardly changes the ground state's gap. Unless it is said below, a deep level stays put while those edges move, so its depth changes by that edge's shift.", "The defect's levels aren't settled, since at a charge of −2 a run didn't finish or didn't settle.", "The study goes on without counting those runs of the defect, so none of the numbers below is settled. As the Fermi level rises through the gap, the defect's charge goes from +3 to +1, then 0, then −1, then −2, then −4. (+3/+1) lies 0.64 eV above the valence-band top and 3.65 eV below the conduction-band bottom. It takes more than one electron at once, but there the charge +2 lies 0.05 eV higher, so near that a negative U isn't shown. (+1/0) lies 1.80 eV above the valence-band top and 2.50 eV below the conduction-band bottom. (0/−1) lies 2.31 eV above the valence-band top and 1.98 eV below the conduction-band bottom. (−1/−2) lies 2.66 eV above the valence-band top and 1.63 eV below the conduction-band bottom. (−2/−4) lies 3.33 eV above the valence-band top and 0.96 eV below the conduction-band bottom. It takes more than one electron at once, but there the charge −3 lies 0.02 eV higher, so near that a negative U isn't shown.", "At a charge of −4, its 6 nearest O (at first 1.97 Å away) move about 0.2 Å outwards. At a charge of −2, its 6 nearest O (at first 1.97 Å away) move by up to 0.3 Å outwards and 0.2 Å inwards, and two O have formed a bond of 1.49 Å. At a charge of −1, with one unpaired electron and 90% of the atoms' spin on two O, its 6 nearest O (at first 1.97 Å away) move by up to 0.3 Å outwards and 0.3 Å inwards, and two O have formed a bond of 1.33 Å. At a charge of 0, one O atom nearby moves 1.8 Å, into the empty site, and then has 2 O at 1.44 to 1.53 Å. At a charge of +1, with one unpaired electron and 90% of the atoms' spin on three O, one O atom nearby moves 1.8 Å, and then has 2 O at 1.34 to 1.37 Å.", "Formation energy, not settled: 6.94 eV with the Fermi level in mid-gap (3.86 eV at the valence-band top and 1.40 eV at the conduction-band bottom), under the conditions of growth that favour the defect most, with a chemical potential, counted from the element at 0 K, of −8.00 eV for Ti, in equilibrium with O₂ gas at 1000 K and 1 bar, solid Ca₅Te₃O₁₄ from the Materials Project and solid Ca₄Te₅O₁₄ from the Materials Project. Under the conditions that favour it least, it costs 0.66 eV more.", "At a charge of −1 the defect can capture a hole from the valence-band top, which frees 2.31 eV. Its luminescence isn't settled, since its levels aren't, so these numbers are only for information. The atoms then rearrange, by 11.0 amu^½ Å in mass-weighted distance, and give 1.61 eV to phonons, so the emission peaks at 0.70 eV. Of that relaxation, 0.34 eV is the correction for the cell's size, mostly for the ions' polarisation beyond it. The motion and its forces are only those within the cell. An atom moves by 1.5 Å or more, so that distance is too long if a like site lies nearer. By the forces that set off that motion, the phonons' mean energy is 22 meV, and so the Huang–Rhys factor is 74. That makes the band 0.44 eV wide at half its height in the cold, and 0.70 eV at 300 K. The two states' parabolas cross 0.08 eV up, which is the classical barrier to capture without light. Any error in HSE06's gap passes into these energies.", "At a charge of −2 at least one starting structure didn't settle, or rearranged the whole cell, and is left out. At a charge of −2 or above, the vacancy's holes can bond the anions around it in many ways. So further starting structures brought those anions together, or moved one towards the empty site. The most promising new structures, if any, were also relaxed in r²SCAN, and count where it finds them clearly lower. A still lower one isn't ruled out. Not every starting structure settled in the search for a distortion that traps a hole at a charge of −4, so a lower state at a charge of −3 may have been missed.", "These further numbers aren't settled. At a charge of −3 the search for a trapped hole found one that is bound by 3.59 eV, but its level reached the gap's other edge, where this method can't follow it."], "on_the_method": {"known_error": "This sort of defect wasn't checked systematically, but donors' levels deeper than 0.1 eV were 0.4 eV from measured ones on average, and anion vacancies' 0.6 eV; formation energies were 0.5 eV off for Schottky and Frenkel pairs, nearly all in halides, and a like calculation of neutral oxygen vacancies was 0.8 eV off."}}, "run_times": {"this_property": ["Our DFT code, r²SCAN single point (9 atoms, 96 k-points): 6 s on 4 vCPUs (AMD EPYC).", "Our DFT code, HSE06 single point with band energies (9 atoms, 4×4×4 k-mesh, bands at 2 k-points): 20 s on 16 vCPUs (AMD EPYC).", "Our DFT code, r²SCAN single point with band energies (9 atoms, 6×6×6 k-mesh, bands at 4 k-points): 8 s on 4 vCPUs (AMD EPYC).", "Our DFT code, r²SCAN DFPT Γ-point phonons, permittivity and Born charges with their ground state (9 atoms, 96 k-points, further k-points of its own for the field's response): 18 s on 16 vCPUs (AMD EPYC).", "pydefect, finite-size charge corrections, 75 runs: 2 to 6 s each on 4 vCPUs, summing to 3.0 min.", "Its runs, timed or not, include those on the perfect crystal, and any on an element, but not those behind its hull of competing phases."]}}